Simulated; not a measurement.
{"formula": "Pd2VTe3", "space_group": "P2_1/m", "property": "relaxed structure and formation energy", "method": {"name": "r²SCAN+rVV10", "program": "dft", "known_error": "On layered crystals in our tests, it missed measured formation enthalpies by 0.08 eV per atom and volumes by 1.9% on average. Its competing phases and elements may have used any of our builds. Put on one zero, their energies agreed within 0.13 meV per atom in nine of ten, but about one magnetic run in fifty ended in another state."}, "notes": ["A learned potential took the relaxation's first steps, and DFT finished it. No distortion of lower symmetry was looked for, except any that an order of spins or orbitals brings, so the crystal may be unstable against one.", "The values with spin–orbit coupling rest on a further run, with no atom moved and the spins started along c. All the others leave it out.", "The hull is built from a list of measured and predicted phases of these elements, in the same method. Most of those were relaxed by a learned potential and then loosely by DFT, which in a few left the potential's cell as it was.", "In our tests the cohesive energies of 22 transition metals missed by 0.4 eV per atom on average, and a compound carries its elements' errors in proportion.", "The states at the Fermi level are averaged over about 0.1 eV.", "A label such as Pd1 counts that element's sites, in the structure's order.", "The formation energy is relative to fcc Pd (ferromagnetic in r²SCAN+rVV10, unlike the real metal; the moments lower that metal by about 10 meV per Pd atom), bcc V and trigonal Te.", "Our list of phases has no other structure of this formula, so none was compared.", "r²SCAN+rVV10 can give a metal moments that are too large, or that the real one lacks, and can choose the wrong order."], "values": {"formation_energy_eV_per_atom": -0.354, "energy_above_hull_meV_per_atom": 115, "cohesive_energy_eV_per_atom": 3.91, "band_gap_eV": 0.0, "states_at_fermi_level_per_eV_per_atom": 0.53, "unenhanced_sommerfeld_coefficient_mJ_per_K2_per_mol_of_atoms": 1.24, "density_g_per_cm3": 7.55, "volume_Å3_per_atom": 23.71, "magnetic_order": "antiferromagnetic", "kind_of_order_is_decided_in_this_method": true, "net_moment_μB_per_formula_unit": 0.0, "formation_energy_with_spin_orbit_eV_per_atom": -0.347, "band_gap_with_spin_orbit_eV": 0.0, "states_at_fermi_level_with_spin_orbit_per_eV_per_atom": 0.56, "dimensions_of_bonding": 2, "is_polar": false, "nearest_neighbours_Å": {"Pd–Te": 2.61, "V–Te": 2.66}, "neighbours": {"Pd1": "4 Te (1 at 2.61, 2 at 2.63 and 1 at 2.90 Å), 2 Pd at 2.71 Å and 3 V (1 at 2.79 and 2 at 2.89 Å)", "Pd2": "4 Te (3 at 2.62 and 1 at 2.75 Å), 2 Pd at 2.82 Å and 2 V at 2.95 Å [PdTe₄ tetrahedron, angles 92 to 117°]", "V": "5 Te (1 at 2.66, 2 at 2.78 and 2 at 2.83 Å) and 5 Pd (1 at 2.79, 2 at 2.89 and 2 at 2.95 Å)", "Te1": "3 Pd (2 at 2.62 and 1 at 2.75 Å) and 1 V at 2.66 Å", "Te2": "3 Pd (2 at 2.63 and 1 at 2.90 Å) and 2 V at 2.83 Å", "Te3": "2 Pd at 2.61 and 2.62 Å and 2 V at 2.78 Å"}, "shortest_distances_of_other_pairs_Å": {"V–V": 3.78}, "lowest_mixture_of_other_formulas": [{"formula": "Pd3Te2", "space_group": "R32", "share_of_atoms": 0.556, "formation_energy_eV_per_atom": -0.389, "structure_is_from": "OQMD"}, {"formula": "VTe2", "space_group": "Pa-3", "share_of_atoms": 0.25, "formation_energy_eV_per_atom": -0.547, "structure_is_by_analogy": true}, {"formula": "V3Te4", "space_group": "C2/m", "share_of_atoms": 0.194, "formation_energy_eV_per_atom": -0.595, "structure_is_from": "the Materials Project"}], "energy_above_that_mixture_meV_per_atom": 115}, "structure": {"cell": {"a": 7.551, "b": 3.777, "c": 10.268, "beta": 103.64}, "sites": [["Pd", "2e", 0.0648, 0.25, 0.4287], ["Pd", "2e", 0.6059, 0.25, 0.0866], ["V", "2e", 0.2077, 0.25, 0.7054], ["Te", "2e", 0.5636, 0.25, 0.8136], ["Te", "2e", 0.6986, 0.25, 0.4718], ["Te", "2e", 0.9618, 0.25, 0.1672]], "relaxed_in": "r²SCAN+rVV10", "before_relaxation": {"source": "a calculated one from the Alexandria database", "space_group": "P2_1/m", "cell": {"a": 7.754, "b": 3.734, "c": 10.481, "beta": 104.51}, "sites": [["Pd", "2e", 0.0642, 0.25, 0.4293], ["Pd", "2e", 0.6114, 0.25, 0.0867], ["V", "2e", 0.2098, 0.25, 0.7046], ["Te", "2e", 0.558, 0.25, 0.8135], ["Te", "2e", 0.6968, 0.25, 0.4664], ["Te", "2e", 0.961, 0.25, 0.1704]]}}, "notes_on_the_results": {"notes": ["Through its 4 Te, Pd1 shares edges with 2 Pd and 3 V, and corners with 3 Pd (Pd–Te–Pd 92 to 111°) and 2 V. Through its 4 Te, Pd2 shares edges with 2 Pd and 2 V, and corners with 3 Pd (Pd–Te–Pd 92 to 111°) and 1 V. Through its 5 Te, V shares edges with 5 Pd and 2 V, and corners with 3 Pd.", "The strongest bonds, judged by their lengths, form layers, and the shortest contact between those is Te–Te at 3.70 Å."]}, "run_times": {"relaxation_and_ground_state": ["The learned potential PET-OMat, first guess at the structure, which DFT may not use (12 atoms): 11 s on 4 vCPUs (AMD EPYC).", "r²SCAN+rVV10 single point (12 atoms, 36 k-points, spin-polarised): 34 s on 4 vCPUs (Intel Xeon).", "r²SCAN+rVV10 single point, 13 runs (light settings): from 8 s (12 atoms, 168 k-points) to 90 s (24 atoms, 90 k-points, spin-polarised) on 16 vCPUs, summing to 8.5 min.", "r²SCAN+rVV10 relaxation, 6 runs (spin-polarised): from 47 s (24 atoms, 80 k-points, 7 steps) to 2.6 min (24 atoms, 160 k-points, 5 steps) on 16 vCPUs, summing to 10 min.", "r²SCAN+rVV10 single point with band energies (24 atoms, 160 k-points, bands at 156 k-points, spin-polarised): 4.6 min on 16 vCPUs (Intel Xeon).", "r²SCAN+rVV10 single point with density of states (24 atoms, 42 k-points, 336-point k-mesh for the density of states, spin-polarised): 97 s on 16 vCPUs (Intel Xeon).", "r²SCAN+rVV10+SOC single point with density of states (24 atoms, 42 k-points, 336-point k-mesh for the density of states): 7.3 min on 16 vCPUs (Intel Xeon).", "Together these used 8.6 vCPU-hours."]}}